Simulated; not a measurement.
{"formula": "Zn2InPN4", "space_group": "Pmn2_1", "property": "lattice thermal conductivity", "of": {"temperature_K": 600}, "method": {"name": "the phonons' Boltzmann equation with three-phonon, four-phonon and isotope scattering, and wave-like tunnelling between branches, on forces from r²SCAN", "program": "The DFT code, phono3py 4.13 and FourPhonon 1.3, with our own scripts for the force constants", "known_error": "In our test of r²SCAN near 300 K on 44 crystals that are bonded in three dimensions, it lay typically 13% above single crystals' measured values and 50% above polycrystals', and one in ten was off by a factor of 2."}, "notes": ["The crystal is taken as perfectly ordered, and any mixing of its elements on one kind of site, as in a solid solution, would usually lower the conductivity, and greatly if their masses differ widely.", "The conductivity is a mean over directions, for the perfect lattice as it is at 0 K, whether or not that survives to this temperature.", "The force constants were fitted to the forces in 86 randomly displaced supercells, with Born charges found by perturbation theory with r²SCAN.", "The strongest bonds set the cubic forces' share, which says little of a loosely held atom.", "The carriers' medians are weighted by the heat that each mode carries, and that of the free path needn't be the product of the other two. These medians follow whichever modes still carry the heat, so more scattering can raise them.", "Branches are counted from the lowest at each wavevector.", "The phonons' mesh has 441 wavevectors, and a listed mode's share of the heat is that of all its equivalent wavevectors together. The modes nearest Γ also stand for the longer waves that the mesh misses, so their shares, and those of the lowest frequencies, depend on the mesh.", "Tunnelling between branches is in the conductivity, and is left out of the shares of the heat and of the medians.", "The grains' walls are taken to scatter every phonon. The values by axis within one grain have the bulk crystal's tunnelling.", "Wavevectors q are in the reciprocal axes of the conventional cell.", "The remaining notes are on the crystal's structure and ground state.", "The gap in r²SCAN is typically 20 to 30% too narrow, by our tests."], "values": {"conductivity_W_per_m_K": 12, "conductivity_by_axis_W_per_m_K": {"a": 14, "b": 10, "c": 13}, "isotopically_pure_conductivity_W_per_m_K": 13, "conductivity_in_100_nm_grains_W_per_m_K": 5.5, "conductivity_by_axis_within_one_100_nm_grain_W_per_m_K": {"a": 6.0, "b": 4.4, "c": 6.0}, "frequency_below_which_heat_is_carried_in_100_nm_grains_cm-1": {"50%": 79, "90%": 153}, "percent_of_heat_by_the_lowest_three_branches_in_100_nm_grains": 79, "lattice_thermal_diffusivity_mm2_per_s": 3.9, "isochoric_heat_capacity_MJ_per_m3_K": 3.21, "heat_carriers": {"median_free_path_nm": 160, "median_speed_km_per_s": 3.5, "median_lifetime_ps": 34, "percent_of_heat_capacity_that_carries_half_the_heat": 0.34}, "frequency_below_which_heat_is_carried_cm-1": {"50%": 63, "90%": 107}, "percent_of_heat_by_frequency_cm-1": {"0 to 40": 19, "40 to 60": 28, "60 to 80": 27, "80 to 100": 14, "100 to 120": 5, "120 to 140": 2, "140 to 160": 2, "over 160": 4}, "percent_of_heat_by_branch": {"1": 35, "2": 27, "3": 28, "4": 1, "5": 1, "6": 1, "7 to 48": 6}, "modes_that_carry_the_most_heat": [{"branch": 3, "at": "q = (1/7, 0, 1/9)", "equivalent_wavevectors": 4, "frequency_cm-1": 71, "speed_km_per_s": 6.7, "lifetime_ps": 44, "percent_of_heat": 4.9}, {"branch": 3, "at": "q = (1/7, 0, 0)", "equivalent_wavevectors": 2, "frequency_cm-1": 52, "speed_km_per_s": 6.8, "lifetime_ps": 71, "percent_of_heat": 4.8}, {"branch": 3, "at": "q = (0, 1/7, 1/9)", "equivalent_wavevectors": 4, "frequency_cm-1": 73, "speed_km_per_s": 6.0, "lifetime_ps": 38, "percent_of_heat": 3.8}, {"branch": 3, "at": "q = (1/7, 1/7, 1/9)", "equivalent_wavevectors": 8, "frequency_cm-1": 90, "speed_km_per_s": 6.0, "lifetime_ps": 21, "percent_of_heat": 3.6}, {"branch": 1, "at": "q = (0, 0, 1/9)", "equivalent_wavevectors": 2, "frequency_cm-1": 24, "speed_km_per_s": 3.3, "lifetime_ps": 210, "percent_of_heat": 3.1}, {"branch": 3, "at": "q = (0, 0, 1/9)", "equivalent_wavevectors": 2, "frequency_cm-1": 55, "speed_km_per_s": 7.5, "lifetime_ps": 37, "percent_of_heat": 2.9}, {"branch": 3, "at": "q = (1/7, 1/7, 0)", "equivalent_wavevectors": 4, "frequency_cm-1": 78, "speed_km_per_s": 6.3, "lifetime_ps": 26, "percent_of_heat": 2.9}, {"branch": 1, "at": "q = (1/7, 1/7, 1/9)", "equivalent_wavevectors": 8, "frequency_cm-1": 48, "speed_km_per_s": 3.4, "lifetime_ps": 49, "percent_of_heat": 2.7}], "heat_capacity_weighted_anharmonic_linewidth_percent_of_frequency": 2.1, "cubic_forces_at_classical_thermal_displacements_percent_of_harmonic": 20, "four_phonon_percent_of_heat_carrying_phonons_scattering": 8, "tunnelling_percent_of_conductivity": 2}, "structure": {"cell": {"a": 6.389, "b": 5.513, "c": 5.226}, "sites": [["Zn", "4b", 0.2477, 0.1694, 0], ["In", "2a", 0, 0.3476, 0.4986], ["P", "2a", 0, 0.6806, 0.0015], ["N", "2a", 0, 0.3912, 0.9101], ["N", "2a", 0, 0.6958, 0.3169], ["N", "4b", 0.2095, 0.8222, 0.8866]], "relaxed_in": "r²SCAN", "starting_structure": "a calculated one from the Alexandria database"}, "ground_state": {"method": "r²SCAN", "program": "dft", "energy_above_hull_meV_per_atom": 0, "magnetic_order": "none"}, "notes_on_the_results": {"notes": ["The conductivity would be 9% higher without four-phonon scattering, and unchanged in the relaxation-time approximation.", "Our own correction for the longest sound waves, which phono3py's mesh samples poorly, gives 20% of the conductivity.", "Tunnelling isn't calculated again for the mean values without four-phonon scattering, with one isotope of each element and in grains, but is held at 0.28 W/(m K).", "By the fitted force constants, the lowest optical mode at Γ is 113 cm⁻¹, with 73% of its kinetic energy on In and 16% on Zn; and the lowest mode of the waves that double the cell, at q = (0, 1/2, 0), is 82 cm⁻¹, moving the atoms mostly along c, with 57% of its kinetic energy on In, 24% on Zn and 12% on N.", "A separate calculation of its harmonic spectrum, by frozen waves, found no imaginary mode at its own wavevectors."]}, "run_times": {"this_property": ["Drawing of randomly displaced supercells: 2 s on 4 vCPUs (AMD EPYC).", "r²SCAN single point, 90 runs: from 8 s (48 atoms, 12 k-points) to 31 s (80 atoms, 18 k-points) on 16 vCPUs (AMD EPYC), summing to 24 min.", "r²SCAN DFPT permittivity and Born charges with their ground state (16 atoms, 96 k-points, further k-points of its own for the field's response): 20 s on 16 vCPUs (AMD EPYC).", "phono3py and FourPhonon, phonon Boltzmann transport with three-phonon scattering and randomly sampled four-phonon processes, after a fit of force constants to given forces (16 atoms, 441 three-phonon q-points): 3.5 min on 16 vCPUs (AMD EPYC).", "Together these used 7.4 vCPU-hours."]}}